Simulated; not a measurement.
{"formula": "Cu2AsBr5", "space_group": "P1", "property": "refractive index and optical absorption", "method": {"name": "r²SCAN+rVV10 by independent particles, moved to HSE06's gap, without excitons, local fields, phonons or spin–orbit coupling", "program": "dft", "known_error": "In our tests on 54 crystals with direct gaps over 1.2 eV, it missed the refractive index measured below the gap by 3% on average, while Abbe numbers were about a quarter too high, and absorption near the edge was often only half the measured."}, "notes": ["Local fields, which are strong in a molecule or a molecular ion, would lower the index most along its bonds, and can halve the birefringence.", "The onsets share the error of HSE06's gap. In our tests on 80 compounds of Cu or Ag, HSE06 missed the measured gap by 0.35 eV on average, and was usually too narrow.", "Coordinates of k are in the reciprocal axes of the conventional cell.", "The remaining notes are on the crystal's structure and ground state.", "r²SCAN binds monovalent Cu in halides too weakly against divalent Cu and the metal, by 0.3 to 0.5 eV for each Cu atom in our tests against measurement. So it makes the real CuCl, CuBr and CuI unstable, and halides with less Cu too stable.", "r²SCAN+rVV10 puts Cu's and Ag's filled d levels too high, so such a compound's gap is typically 1 to 2 eV too narrow, and can close."], "caution": "The crystal's structure or ground state is in some doubt; see the notes after the results.", "values": {"refractive_index_at_long_wavelengths": 2.41, "electronic_permittivity": 5.85, "refractive_index_at_589_nm": 3.35, "refractive_index_at_589_nm_by_polarisation": {"at 54° from a": 2.64, "at 48° from b": 2.85, "at 37° from c": 4.53}, "birefringence_at_long_wavelengths": 0.56, "birefringence_at_589_nm": 1.888, "abbe_number": null, "onset_of_direct_absorption_at_1_per_μm_eV": 2.02, "onset_above_band_gap_eV": 0.24, "onset_of_direct_absorption_at_10_per_μm_eV": 2.06, "direct_absorption_at_589_nm_per_μm": 13, "efficiency_of_an_ideal_solar_cell_0.5_μm_thick_by_direct_absorption_percent": 19.2}, "structure": {"cell": {"a": 6.256, "b": 6.791, "c": 6.768, "alpha": 96.7, "beta": 116.39, "gamma": 110.29}, "sites": [["Cu", "1a", 0, 0, 0], ["Cu", "1a", 0.5967, 0.3769, 1.0589], ["As", "1a", 0.8177, -0.0226, 0.5737], ["Br", "1a", 0.2145, 0.2652, 0.6443], ["Br", "1a", 0.4886, 0.1902, 0.2991], ["Br", "1a", 0.7169, 0.7654, 0.1368], ["Br", "1a", 0.9181, 0.3137, 0.993], ["Br", "1a", 1.0046, 0.7329, 0.7358]], "relaxed_in": "r²SCAN+rVV10", "starting_structure": "a calculated one from the Alexandria database"}, "ground_state": {"method": "r²SCAN+rVV10", "program": "dft", "energy_above_hull_meV_per_atom": 96, "magnetic_order": "none"}, "notes_on_the_results": {"notes": ["Every transition is moved up by 0.88 eV, which makes the least direct gap 2.02 eV, as in HSE06. The band gap in HSE06 is 1.78 eV, and without phonons nothing is absorbed between the two.", "The transition across r²SCAN+rVV10's least direct gap, at a point near k = (−0.48, 0.12, 0.37), is weak: its Kane energy 2|p|²/m is 0.39 eV, as a mean over polarisations. No transition at that point up to 3.0 eV higher has a mean Kane energy of 1 eV. But absorption is strong just above that gap, so the transition across the least direct gap doesn't describe the edge.", "The polarisations' onsets lie close together: their spread, from where one reaches 1 per μm to where all do, is 0.07 eV.", "Up to 9 eV, the mean ε₂, smoothed by 0.1 eV, has peaks of 7.5 at 2.3 eV, 4.4 at 3.6 eV and 3.5 at 6.2 eV.", "Light of 589 nm lies above the direct gap, so the index there is the real part of a complex one, which we haven't tested and which can change fast with the wavelength. The mean index doesn't rise from 656 nm to 486, where it is 2.95 and 2.09, so it has no Abbe number.", "The mean indices, the absorption, its onsets and the efficiency are from n and k averaged over the three principal polarisations, whose permittivities are the eigenvalues of the complex tensor. The electronic permittivity is the mean of those eigenvalues in the static limit, and so needn't be the mean index squared. At 589 nm the three polarisations have indices of 2.64, 2.87 and 4.53, and coefficients 4πk/λ of 1.5, 2.1 and 37 per μm. The principal polarisations aren't all linear here, so their indices differ from those of linear ones, which give the birefringence. Where the polarisations differ much, a real film or powder can be far from their mean, depending on its grains' size and orientation.", "Sunlight (AM1.5G) offers 20.2 mA/cm² above the band gap of 1.78 eV, of which a film 500 nm thick on a mirror, with no reflection at its front, absorbs 14.2 by direct transitions. With only the radiative loss of a perfect absorber with that gap, a film's efficiency would be 19.2%.", "The remaining notes are on the crystal's structure and ground state.", "The crystal's relaxation moved far from the starting structure."]}, "run_times": {"this_property": ["HSE06 single point with band energies (8 atoms, 72 k-points, bands at 6 k-points): 46 s on 16 vCPUs (Intel Xeon).", "r²SCAN+rVV10 single point with independent-particle optics (8 atoms, 150 k-points, 85 bands, k·p interpolation between the k-points): 30 s on 16 vCPUs (Intel Xeon).", "r²SCAN+rVV10 single point with independent-particle optics (8 atoms, 150 k-points, 1 k-point for the optics, 14 empty bands): 47 s on 16 vCPUs (Intel Xeon).", "Together these used 33 vCPU-minutes."]}}